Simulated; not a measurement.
{"formula": "YScFe4B4", "space_group": "P4/mmm", "property": "magnetocrystalline anisotropy and orbital moments", "method": {"name": "r²SCAN with spin–orbit coupling, in the projected form, by second variation, summed by tetrahedra, without the spins' canting", "program": "dft", "known_error": "On 20 ferromagnetic metals in our tests, given their measured structures and orders, it had the measured easy direction for 16 and the anisotropy constant within a factor of two for 10, but another order can reverse its sign. r²SCAN has no unique form for spins that can tilt. On 60 random magnets with small cells, in the DFT code but with smearing, older PAW data and coarser k-meshes, the spin–orbit part in its multicollinear form, which we trust less, differed from the projected form's by a median of 21%, and had the other sign for 6."}, "notes": ["These values belong to the calculated collinear order, which may well not be the real one, and another order would have others.", "The anisotropy is for 0 K, and includes the dipolar energy. We haven't tested the orbital moments against measurements.", "An element's sites are numbered as they come in the structure.", "The remaining notes are on the crystal's structure and ground state.", "r²SCAN puts the magnetic metals Cr, Fe and Co too low in energy beside many of their compounds, so one that has been made can seem unstable, most of all where that element is among its competing phases.", "r²SCAN can give a metal moments that are too large, or that the real one lacks, and can choose the wrong order."], "structure": {"cell": {"a": 3.422, "c": 9.544}, "sites": [["Y", "1a", 0, 0, 0], ["Sc", "1d", 0.5, 0.5, 0.5], ["Fe", "4i", 0, 0.5, 0.2634], ["B", "2g", 0, 0, 0.4034], ["B", "2h", 0.5, 0.5, 0.1377]], "relaxed_in": "r²SCAN", "starting_structure": "a calculated one, made by putting other elements into a structure from the Materials Project or the Crystallography Open Database and relaxing it with the learned potential PET-OMat"}, "values": {"anisotropy_constant_MJ_per_m3": 1.73, "anisotropy_energy_meV_per_magnetic_atom": 0.3, "easy_axis": "c", "direction_is_clear_of_the_k_point_error": true, "orbital_moments_μB": {"spins along c": {"Y": 0.001, "Fe": 0.04}, "spins along a": {"Y": -0.008, "Fe": 0.039}}}, "ground_state": {"method": "r²SCAN", "program": "dft", "energy_above_hull_meV_per_atom": 60, "magnetic_order": "antiferromagnetic"}, "notes_on_the_results": {"notes": ["In the calculated order, spins are parallel out to 3.42 Å, and opposed in all of the Fe–Fe pairs at 4.52 Å and in none at 4.84 Å. The real crystal's pattern can be another.", "Spin–orbit coupling is added to the collinear state by second variation. In r²SCAN the spin moments within atomic spheres are Y ±0.06, Fe ±1.84, B1 ±0.10, B2 ±0.13 μB.", "The easy axis is c. Spins at right angles to it, along a, cost 0.302 meV per magnetic atom more, so K = 1.73 MJ/m³, to within about 0.01 from the k-points and how they are summed.", "In meV per magnetic atom, the energy along a less that along c is made of +0.384 from spin–orbit coupling in second variation with smearing, +0.004 from removing the smearing and −0.087 from the dipolar fields between the atoms (without a sample's shape). Half the change in each element's spin–orbit energy is Y +0.016, Sc +0.003, Fe +0.362, B +0.000. That splits what two elements cause together equally between them, and would add up to the first part if second order were exact.", "Orbital moments are means over a site's atoms, projected on orthogonalised (Löwdin) atomic orbitals, in second variation, and positive where parallel to the atom's spin.", "The dipolar part is summed over the spin density of the run without spin–orbit coupling. It leaves out each atom's field on itself, taking an atom to be all the points that lie nearest to it. With touching spheres as the atoms, it would be −0.086 meV per magnetic atom, in place of −0.087.", "In its projected form, r²SCAN sees the spin density only along the direction that is being tested, so a tilt of the spins away from that direction has no exchange field. Symmetry lets the spins cant when they lie along some of these directions. The projected form leaves out the energy of that canting, which can exceed the whole anisotropy, and reverse its sign.", "The finest k-mesh has 1,296 points. The directions' energies are summed on it by tetrahedra, which have no smearing but converge more slowly with the k-mesh. The density, the spin and orbital moments and the elements' shares have a Gaussian smearing of 0.1 eV. The PAW data and the cutoff, of 561 eV, are the defaults of the DFT code."]}, "run_times": {"this_property": ["r²SCAN single point (20 atoms, 162 k-points, spin-polarised): 71 s on 4 vCPUs (Intel Xeon).", "NumPy and SciPy, dipolar sum over the spin density: 27 s on 4 vCPUs (Intel Xeon).", "r²SCAN single point with force-theorem magnetic anisotropy, continued from the converged state, 2 runs (20 atoms, 162 k-points, spin-polarised): 3.8 min and 12 min (1,296-point k-mesh for the non-self-consistent bands) on 4 vCPUs (Intel Xeon).", "Together these used 70 vCPU-minutes."]}}